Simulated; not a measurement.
{"formula": "NaPtF6", "space_group": "R-3", "property": "orbital make-up of the electronic states", "method": {"name": "r²SCAN, with Löwdin's projections of the states", "program": "our DFT code", "known_error": "In our tests on 61 crystals, our DFT code and VASP agreed within 0.05 eV on a centre and 1 point on a share nine times in ten, but another choice of orbitals often changes a share by 10 to 60% of itself, and typically moves a centre by 0.1 eV, or by 0.3 for an early metal's d and 0.7 for a metal's p."}, "notes": ["Our DFT code projects the states on free atoms' orbitals, made orthogonal by Löwdin's method, and our own script averages over energy, so counts and shares are approximate.", "A shell's centre is the mean energy of the middle 80% of its filled states, over all its element's atoms, and its marks are the means around their 10% and 90% points. Its count includes its share of the bonds, so a formally empty shell has one too.", "What a shell has below the lowest energy that is counted, as in the 2s bands of N, O and F, is left out, so its count can be short.", "Energies are from the Fermi level, and states are counted down to −12 eV. A shell may have gaps between its marks, so its centre is a mean and needn't be a level. Weight in a distant band can pull a mark far out, and the centre too.", "Densities of states are of both spins, and are converged to about 5%, except beside narrow peaks and in dips. Those at the Fermi level are averaged over about 0.1 eV, so beside a steep edge they take in its tail.", "The rest of the states lies in shells that aren't named, such as most elements' outer s, or in no orbital, as between the atoms. Most metals' empty p shells aren't projected on, so their neighbours' counts and shares take in part of that weight.", "These states are calculated without spin–orbit coupling, which would split Pt 5d.", "The remaining notes are on the crystal's structure and ground state.", "The ground state's two gaps alone don't show whether spin–orbit coupling has inverted the bands.", "Without a U, r²SCAN can turn an insulating oxide or halide with moments into a metal.", "The magnetic orders were compared without spin–orbit coupling, which is strong on Pt, and can change which is lowest.", "r²SCAN can give a metal moments that are too large, or that the real one lacks, and can choose the wrong order."], "caution": "Some of these results are doubtful; see the notes after them.", "structure": {"cell": {"a": 5.179, "c": 14.702}, "sites": [["Na", "3a", 0, 0, 0], ["Pt", "3b", 0, 0, 0.5], ["F", "18f", -0.0067, 0.293, 0.5757]], "relaxed_in": "r²SCAN", "starting_structure": "a calculated one, made by putting other elements into a structure from the Materials Project or the Crystallography Open Database and relaxing it with the learned potential PET-OMat"}, "values": {"filled_shells": {"Pt 5d": {"electrons_per_atom": 7.0, "centre_eV": -4.43, "lower_mark_eV": -6.8, "upper_mark_eV": -0.2}, "F 2p": {"electrons_per_atom": 5.5, "centre_eV": -3.15, "lower_mark_eV": -6.0, "upper_mark_eV": -1.4}}, "states_at_the_fermi_level_per_eV_per_atom": 0.33, "mean_states_per_eV_per_atom_in_ranges_from_the_fermi_level": {"−1.5 to 0 eV": 0.41, "−0.3 to 0 eV": 0.98, "0 to 0.3 eV": 0.42, "0 to 1.5 eV": 0.086}, "shares_at_the_fermi_level_percent": {"F 2p": 54, "Pt 5d": 45, "the rest": 2}, "states_at_the_fermi_level_per_eV_per_atom_of_its_element": {"Pt 5d": 1.18, "F 2p": 0.24}}, "ground_state": {"method": "r²SCAN", "program": "our DFT code", "energy_above_hull_meV_per_atom": 0, "magnetic_order": "ferromagnetic", "kind_of_order_is_decided_in_this_method": false}, "notes_on_the_results": {"notes": ["Averaged over about 0.1 eV, the curve that gives the ranges' means has 0.563 at its own Fermi level, so the figures at the Fermi level depend much on how the states are smeared and sampled.", "Within 1.5 eV of the Fermi level the density of states, per eV and atom and averaged over about 0.1 eV, is highest (1.09) at −0.30 eV. It stays above half of that from −0.47 to +0.03 eV. Within 1.5 eV of the Fermi level it is lowest (0.000) at the upper end of that range.", "The remaining notes are on the crystal's structure and ground state.", "The magnetic order is undecided, since the lowest states are too close to rank with confidence.", "The Pt ions lie on a symmetry axis and, by a rough count from the net moment, may have their d level partly filled. Uniform strains that split it led to no clearly lower state, but no run started from a Jahn–Teller distortion that alternates from ion to ion. So r²SCAN could have missed a gap that needs such a distortion, or an order of the orbitals or charges.", "Spin–orbit coupling takes the ground state's largest spin moment from 0.39 to 0.21 μB."]}, "run_times": {"this_property": ["Our DFT code, r²SCAN single point with density of states (8 atoms, 8×8×8 k-mesh, 15×15×15 k-mesh for the density of states, spin-polarised): 38 s on 16 vCPUs (Intel Xeon)."]}}